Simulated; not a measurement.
{"conductor": "Ir (fcc)", "boundary": "Σ7 (321)[-111] symmetric tilt boundary", "disorientation_deg": 38.2, "guest": "F", "series": ["The resistance that guests add to the Σ7 (321)[-111] symmetric tilt boundary of Ir (fcc)", "The resistance that F adds to conductors' grain boundaries"], "method": "Landauer transmission at zero bias between two semi-infinite perfect crystals, from plane-wave PAW DFT in our DFT code, in r²SCAN, PBEsol, LAK (the meta-GGA of Lebeda, Aschebrock and Kümmel) and PBEsol+SOC (with spin–orbit coupling), all on one structure. The junction's potential comes from a slab of 94 atoms, with about 15 Å or more of each crystal, k-points that span 38 Å or more, a Gaussian smearing of 0.1 eV and no search for lower electronic states. Each crystal's potential comes from a bulk run of its own. The plane waves fade out smoothly around 570 eV in r²SCAN, 510 eV in PBEsol, 570 eV in LAK and 510 eV in PBEsol+SOC. The conductance per area, G, is averaged over the electrons' energies at 300 K, with the atoms at rest, and is summed over 522 inequivalent k-points in r²SCAN, which the program refined. With G₁ and G₂ the perfect crystals' ballistic conductances, the specific resistance is 1/G − (1/G₁ + 1/G₂)/2, a formula that takes the arriving electrons' directions to be randomised. 1 fΩ m² is 10⁻¹⁵ Ω m². Those sizes and methods are of the cell with 3.62 guests per nm². The clean boundary has the same cutoffs, in its own repeat.", "structure_found_by": "The clean boundary is flat, ordered and at 0 K. 1,725 trials on interatomic potentials, ranked by the learned potential PET-MAD, proposed its forms. r²SCAN relaxed the best in a periodic bicrystal, whose boundaries are about 13 Å apart, and this is the lowest that ended soundly, or the simplest that ties with it. It was then set between two perfect crystals at r²SCAN's lattice, which were held at the offset of that bicrystal's grains, and r²SCAN relaxed the 19 Å between them again, in a slab with about 7 Å or more of each. At 1.21 guests per nm², a learned potential proposed the guest's sites, r²SCAN relaxed 8 of them, and the lowest sound one was taken. Each denser cell starts from that site in a smaller repeat, with no new search, so it needn't be the lowest form at its coverage, and whether it would form wasn't calculated. Every cell was relaxed as a bicrystal with guests at one of its two boundaries, whose grains could part and slide, and then between perfect crystals as the clean one was. The guests are an ordered array, and not a random one. The dilute guest had no moment over 0.1 μB, so no cell has spin.", "tests": "On 15 ordered grain boundaries in 11 conductors, 25 Å of each crystal in the slab changed the resistance by at most 0.5%. Relaxing a region about 10 Å thicker around each of those boundaries changed its resistance by at most 2%. As a second code, SIESTA with TBtrans repeated 200 of our smaller ordered boundaries in PBEsol, on the same structures and by the same formula. Of those, 95 had a guest, and 183 were drawn at random. It gave no result on 2 more. Our DFT code's whole resistance differed from SIESTA's by a median 1.3%, and by at most 20%. In seven null tests, in which the guest was the host's own atom in a shaken supercell, the resistance came within 1.5% of the clean boundary's, and our margin for a real change is twice that. Without the refined run, what the guests add in the main method moved by a median 0.2% of the clean boundary's resistance, and by at most 3%, in 51 cells of 19 cases. A null test at copper's coherent twin was then 3.6% off, so without that run the margin is 7% at a boundary that reflects under a tenth.", "lab_check": "We found no usable measurement of what a known amount of an impurity adds to a boundary's resistance. On elemental metals' clean boundaries this method missed its lab check, as in earlier studies, since real polycrystals resisted up to several times as much.", "the_dilute_site": {"about": "In r²SCAN, PBEsol and RPBE, on r²SCAN's structures, scaled to each method's lattice, at a fixed length and at 0 K. A negative energy favours the boundary over the guest's lowest site in the bulk. In 20 tests, twice the area moved such an energy by about 0.04 eV on average (3 to 6% of the mean size), and by 0.2 eV at most. The lab check above isn't of these energies.", "sort": "in place of Ir", "distance_from_the_boundary's_plane_A": 0.38, "segregation_energy_eV": {"r²SCAN": -1.66, "PBEsol": -1.64, "RPBE": -1.54}}, "by_coverage": [{"guests_per_nm2": 1.21, "guests'_spacing_along_their_rows_and_between_those_A": [8.6, 9.6], "doubts": ["Some of these results are doubtful; see the notes after them."], "results": {"r²SCAN": {"specific_resistance_fOhm_m2": 0.769, "conductance_per_fOhm_m2": 0.7887, "perfect_crystal's_ballistic_conductance_per_fOhm_m2": 2.0, "percent_of_channels_reflected": 60.6, "program's_estimate_of_the_k_sum's_error_in_the_conductance_percent": 0.9}, "PBEsol": {"specific_resistance_fOhm_m2": 0.74, "conductance_per_fOhm_m2": 0.8098, "perfect_crystal's_ballistic_conductance_per_fOhm_m2": 2.02, "percent_of_channels_reflected": 59.9, "program's_estimate_of_the_k_sum's_error_in_the_conductance_percent": 0.9}, "LAK": {"specific_resistance_fOhm_m2": 0.823, "conductance_per_fOhm_m2": 0.7518, "perfect_crystal's_ballistic_conductance_per_fOhm_m2": 1.97, "percent_of_channels_reflected": 61.8, "program's_estimate_of_the_k_sum's_error_in_the_conductance_percent": 1.0}, "PBEsol+SOC": {"specific_resistance_fOhm_m2": 0.764, "conductance_per_fOhm_m2": 0.777, "perfect_crystal's_ballistic_conductance_per_fOhm_m2": 1.91, "percent_of_channels_reflected": 59.4, "program's_estimate_of_the_k_sum's_error_in_the_conductance_percent": 0.9}}, "clean_boundary's_specific_resistance_fOhm_m2": {"r²SCAN": 0.755, "PBEsol": 0.724, "LAK": 0.816, "PBEsol+SOC": 0.743}, "added_resistance_fOhm_m2": {"r²SCAN": 0.014, "PBEsol": 0.016, "LAK": 0.006, "PBEsol+SOC": 0.021}, "added_as_percent_of_the_clean": {"r²SCAN": 2, "PBEsol": 2, "LAK": 1, "PBEsol+SOC": 3}, "agreement": "The change is within our margin of 3% in every method.", "in_r²SCAN": {"guest's_neighbours_within_1.25_times_its_shortest_bonds_A": {"Ir": [2.15, 2.25, 2.63, 2.72]}, "widening_over_the_clean_boundary_A": -0.01, "grains'_slide_from_the_start_A": 0.1, "largest_change_in_a_distance_under_3.5_A_from_the_start_A": 0.06, "guest's_Bader_charge_e": -0.67}, "notes_on_the_results": {"doubts": ["In r²SCAN and PBEsol and LAK and PBEsol+SOC this cell or the clean one lacks the second, refined self-consistent run, so their difference is less sure.", "In the transmission's longer slab r²SCAN leaves a force of 0.10 eV/Å on a relaxed atom."]}}, {"guests_per_nm2": 3.62, "guests'_spacing_along_their_rows_and_between_those_A": [4.7, 5.9], "doubts": ["Some of these results are doubtful; see the notes after them."], "results": {"r²SCAN": {"specific_resistance_fOhm_m2": 0.874, "conductance_per_fOhm_m2": 0.7283, "perfect_crystal's_ballistic_conductance_per_fOhm_m2": 2.0, "percent_of_channels_reflected": 63.7, "program's_estimate_of_the_k_sum's_error_in_the_conductance_percent": 0.8}, "PBEsol": {"specific_resistance_fOhm_m2": 0.842, "conductance_per_fOhm_m2": 0.747, "perfect_crystal's_ballistic_conductance_per_fOhm_m2": 2.01, "percent_of_channels_reflected": 62.9, "program's_estimate_of_the_k_sum's_error_in_the_conductance_percent": 0.8}, "LAK": {"specific_resistance_fOhm_m2": 0.931, "conductance_per_fOhm_m2": 0.6957, "perfect_crystal's_ballistic_conductance_per_fOhm_m2": 1.97, "percent_of_channels_reflected": 64.7, "program's_estimate_of_the_k_sum's_error_in_the_conductance_percent": 0.8}, "PBEsol+SOC": {"specific_resistance_fOhm_m2": 0.855, "conductance_per_fOhm_m2": 0.7256, "perfect_crystal's_ballistic_conductance_per_fOhm_m2": 1.91, "percent_of_channels_reflected": 62.0, "program's_estimate_of_the_k_sum's_error_in_the_conductance_percent": 0.8}}, "clean_boundary's_specific_resistance_fOhm_m2": {"r²SCAN": 0.755, "PBEsol": 0.724, "LAK": 0.816, "PBEsol+SOC": 0.743}, "added_resistance_fOhm_m2": {"r²SCAN": 0.119, "PBEsol": 0.118, "LAK": 0.114, "PBEsol+SOC": 0.111}, "added_as_percent_of_the_clean": {"r²SCAN": 16, "PBEsol": 16, "LAK": 14, "PBEsol+SOC": 15}, "agreement": "All 4 methods with a value have it raise the resistance, by 14% to 16%.", "in_r²SCAN": {"guest's_neighbours_within_1.25_times_its_shortest_bonds_A": {"Ir": [2.06, 2.21, 2.64]}, "widening_over_the_clean_boundary_A": -0.05, "grains'_slide_from_the_start_A": 0.46, "largest_change_in_a_distance_under_3.5_A_from_the_start_A": 0.27, "guest's_Bader_charge_e": -0.66}, "notes_on_the_results": {"doubts": ["From its start at the searched site the grains slid by 0.5 Å, and neighbours' distances changed by up to 0.3 Å. So the boundary has changed its form, and the added resistance includes that.", "In r²SCAN and PBEsol and LAK and PBEsol+SOC this cell or the clean one lacks the second, refined self-consistent run, so their difference is less sure."]}}], "the_boundary": {"about": "In r²SCAN, for the clean boundary in the periodic bicrystal. A bond joins atoms within 3.28 Å. An atom is disturbed if its neighbours lie, as a root mean square, over a tenth of the shortest bond from their places in either grain.", "lattice_constants_A": [3.845, 3.845, 3.845], "energy_J_m2": 1.521, "excess_volume_A3_per_A2": 0.28, "repeat's_area_A2": 27.7, "the_boundary's_plane_is": "a glide plane", "disturbed_atoms_per_nm2": 36.2, "net_bonds_missing_per_nm2": 28.9, "shortest_distances_A": {"bicrystal": {"Ir–Ir": 2.52}, "bulk": {"Ir–Ir": 2.72}}}, "structure_at_3.62_guests_per_nm2": {"guest's_place_among_the_atoms_between_counted_from_0": 17, "repeat_in_the_plane_A": [[4.4398, 4.1531, 0.0], [-2.2199, 4.1531, 0.0]], "lower_crystal": {"fills_the_heights_below_A": 3.23, "vectors_A": [[-2.2199, 4.1531, 0.0], [-4.4398, -4.1531, 0.0], [0.0, -2.6698, 0.5138]], "atoms_A": [["Ir", -0.555, 2.827, 6.57]]}, "atoms_between_A": [["Ir", 1.666, 2.241, 3.479], ["Ir", -0.567, 3.716, 4.013], ["Ir", -0.561, 1.055, 4.51], ["Ir", 1.655, 6.682, 5.032], ["Ir", 1.66, 4.024, 5.556], ["Ir", -0.562, 5.503, 6.038], ["Ir", -0.554, 2.836, 6.577], ["Ir", 3.89, 4.321, 7.071], ["Ir", 1.655, 5.784, 7.593], ["Ir", 1.672, 3.127, 8.119], ["Ir", -0.583, 4.607, 8.638], ["Ir", -0.554, 1.918, 9.143], ["Ir", 1.69, 7.56, 9.633], ["Ir", 1.631, 4.916, 10.143], ["Ir", 1.69, 2.266, 10.668], ["Ir", -0.52, 3.708, 11.151], ["Ir", 1.688, 6.677, 12.072], ["F", 3.9, 4.737, 12.09], ["Ir", 0.368, 2.176, 13.037], ["Ir", 0.371, 4.775, 13.439], ["Ir", 2.509, 3.269, 14.086], ["Ir", 2.564, 6.013, 14.513], ["Ir", 0.322, 0.362, 15.022], ["Ir", 0.293, 3.029, 15.54], ["Ir", 0.316, 5.69, 16.077], ["Ir", 2.544, 4.215, 16.561], ["Ir", 2.535, 6.889, 17.09], ["Ir", 0.311, 1.253, 17.605], ["Ir", 0.319, 3.925, 18.103], ["Ir", 2.535, 2.436, 18.624], ["Ir", 2.531, 5.106, 19.149], ["Ir", -1.907, 3.621, 19.648], ["Ir", 0.311, 2.132, 20.163], ["Ir", 0.314, 4.809, 20.682], ["Ir", 2.529, 3.326, 21.189], ["Ir", 2.536, 5.999, 21.716]], "upper_crystal": {"fills_the_heights_above_A": 21.965, "vectors_A": [[2.2199, -4.1531, 0.0], [4.4398, 4.1531, 0.0], [0.0, 2.6698, 0.5138]], "atoms_A": [["Ir", 2.537, 2.432, 18.626]]}}, "run_times": ["r²SCAN relaxation between two leads, in our DFT code (64 atoms): 19 s on one H200.", "r²SCAN relaxation of a bicrystal and its third vector, in our DFT code, 2 runs (144 atoms): 160 to 769 s each on 32 vCPUs (AMD EPYC 9755).", "r²SCAN relaxation between two leads, in our DFT code, 2 runs (64 to 192 atoms): 265 to 1,585 s each on 32 vCPUs (AMD EPYC 9755).", "r²SCAN transmission in our DFT code, in which at least one calculation stopped for want of memory: 1,941 s on 32 vCPUs (AMD EPYC 9755).", "r²SCAN transmission in our DFT code (282 atoms): 492 s on one H100.", "PBEsol transmission in our DFT code, in which at least one calculation stopped for want of memory (282 atoms): 1,727 s on 32 vCPUs (AMD EPYC 9755).", "PBEsol transmission in our DFT code (282 atoms): 415 s on one H100.", "LAK transmission in our DFT code, in which at least one calculation stopped for want of memory: 1,488 s on 32 vCPUs (AMD EPYC 9755).", "LAK transmission in our DFT code (282 atoms): 514 s on one H100.", "transmission in our DFT code, with no result as it ran out of memory: 365 s on one H100.", "PBEsol+SOC transmission in our DFT code, in which at least one calculation stopped for want of memory: 3 s on 32 vCPUs (AMD EPYC).", "PBEsol+SOC transmission in our DFT code, 3 runs (94 to 282 atoms): 257 to 6,731 s each on one H100.", "r²SCAN transmission in our DFT code, 2 runs (94 atoms): 1,528 to 1,608 s each on 32 vCPUs (AMD EPYC 9755).", "PBEsol transmission in our DFT code, 2 runs (94 atoms): 844 to 1,112 s each on 32 vCPUs (AMD EPYC, Intel Xeon).", "LAK transmission in our DFT code, 2 runs (94 atoms): 661 to 1,457 s each on 32 vCPUs (AMD EPYC, AMD EPYC 9755).", "r²SCAN relaxation of a bicrystal and its third vector, in our DFT code, 2 runs (48 atoms): 71 to 139 s each on 16 vCPUs (Intel Xeon 6975P-C)."]}